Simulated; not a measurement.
{"formula": "Li2CoSi2O6", "space_group": "Fdd2", "property": "electric field gradients and quadrupole couplings", "method": {"name": "r²SCAN+U (U = 2.3 eV on Co)", "program": "dft", "known_error": "In our tests on 74 crystals, none a known magnet or with a U, 83 quadrupole couplings lay typically 10% from the measured ones, but small ones can be far off, and in four salts with nearly degenerate d orbitals Fe's Mössbauer splittings were mostly 1.6 to 3 times too large."}, "notes": ["The gradients are for atoms at rest. Vzz is the tensor's principal value of largest size. A coupling is the size of eQVzz/h, for the isotope's tabulated quadrupole moment Q (Stone, IAEA, INDC(NDS)-0833, 2021). A site's number counts its element's sites in the structure's order.", "The gradients are those of the magnetic state, whose order, uneven filling of the orbitals or slight distortion can give a site a gradient or an asymmetry that the structure's symmetry forbids. Where it makes a site's atoms differ, the largest is given. An NQR line leaves out the hyperfine field of that order, which would split it.", "The remaining notes are on the crystal's structure and ground state.", "In our tests on oxides, the gap in r²SCAN with a U missed measured ones by 0.5 eV on average, and was about as often too wide as too narrow.", "r²SCAN+U can choose the wrong magnetic order, or give one to a crystal that really has none."], "caution": "Some of these results are doubtful; see the notes after them.", "structure": {"cell": {"a": 7.211, "b": 19.175, "c": 7.156}, "sites": [["Li", "16b", 0.0194, 0.1668, 0], ["Co", "8a", 0, 0, 0.0025], ["Si", "16b", 0.0654, 0.3321, 0.9312], ["O", "16b", 0.0226, 0.2436, 0.3986], ["O", "16b", 0.0249, 0.0843, 0.8396], ["O", "16b", 0.1034, 0.1118, 0.48]], "relaxed_in": "r²SCAN+U (U = 2.3 eV on Co)", "starting_structure": "a calculated one from the Materials Project"}, "values": {"sites": {"Li": {"Vzz_1e21_V_per_m2": -0.154, "asymmetry": 0.24, "isotope": "7Li", "quadrupole_coupling_size_MHz": 0.148, "highest_NQR_line_MHz": 0.075}, "Co": {"Vzz_1e21_V_per_m2": -1.51, "asymmetry": 0.01, "Vzz_axis": "at 63° to its shortest bond (to O)", "isotope": "59Co", "quadrupole_coupling_size_MHz": 15.4, "highest_NQR_line_MHz": 3.29}, "Si": {"Vzz_1e21_V_per_m2": -2.86, "asymmetry": 0.72}, "O1": {"Vzz_1e21_V_per_m2": 5.2, "asymmetry": 0.82, "isotope": "17O", "quadrupole_coupling_size_MHz": 3.22, "highest_NQR_line_MHz": 0.876}, "O2": {"Vzz_1e21_V_per_m2": 5.45, "asymmetry": 0.66, "isotope": "17O", "quadrupole_coupling_size_MHz": 3.37, "highest_NQR_line_MHz": 0.943}, "O3": {"Vzz_1e21_V_per_m2": 7.55, "asymmetry": 0.68, "isotope": "17O", "quadrupole_coupling_size_MHz": 4.67, "highest_NQR_line_MHz": 1.3}}}, "ground_state": {"method": "r²SCAN+U", "program": "dft", "energy_above_hull_meV_per_atom": 11, "magnetic_order": "antiferromagnetic"}, "notes_on_the_results": {"notes": ["Among the atoms of Co, Vzz lies along 2 different directions.", "By Löwdin's projections, Co's d orbitals hold 7.24 electrons, and dxy + dx²−y² − (dxz + dyz)/2 − dz² is −0.06, with z along the axis of Vzz. These counts move charge from anions to cations, so they compare only between sites with like neighbours, and to about 0.03 electron. A positive imbalance makes Vzz more positive, but uneven p orbitals, which aren't counted, often outweigh it.", "Where the asymmetry is near 1, Vzz's sign and axis say little.", "The remaining notes are on the crystal's structure and ground state.", "Learned potentials relaxed some other structures of this formula and put them higher, and DFT didn't calculate them, so one may still be lower.", "The electrons with a U may settle in several states, and this is the lowest that a search found in this cell."]}, "run_times": {"this_property": ["r²SCAN+U single point with electric field gradients (44 atoms, 72 k-points, spin-polarised): 2.6 min on 16 vCPUs (Intel Xeon).", "r²SCAN+U single point (44 atoms, 72 k-points, spin-polarised): 98 s on 16 vCPUs (Intel Xeon).", "Together these used 68 vCPU-minutes."]}}